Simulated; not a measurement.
{"formula": "C12H24N2O2", "space_group": "P2_1/c", "property": "orbital make-up of the electronic states", "method": {"name": "r²SCAN+rVV10, with Löwdin's projections of the states", "program": "our DFT code", "known_error": "In our tests on 61 crystals, our DFT code and VASP agreed within 0.05 eV on a centre and 1 point on a share nine times in ten, but another choice of orbitals often changes a share by 10 to 60% of itself, and typically moves a centre by 0.1 eV, or by 0.3 for an early metal's d and 0.7 for a metal's p."}, "notes": ["Our DFT code projects the states on free atoms' orbitals, made orthogonal by Löwdin's method, and our own script averages over energy, so counts and shares are approximate.", "A shell's centre is the mean energy of the middle 80% of its filled states, over all its element's atoms, and its marks are the means around their 10% and 90% points. Its count includes its share of the bonds, so a formally empty shell has one too.", "What a shell has below the lowest energy that is counted, as in the 2s bands of N, O and F, is left out, so its count can be short.", "Energies are from the valence-band top, and states are counted down to −12 eV. A shell may have gaps between its marks, so its centre is a mean and needn't be a level. Weight in a distant band can pull a mark far out, and the centre too.", "The shares of the highest filled and the lowest empty state are means over any states that are degenerate with them. Those within 0.3 eV can differ, since a flatter band nearby can outweigh that state.", "The rest of the states lies in shells that aren't named, such as most elements' outer s, or in no orbital, as between the atoms.", "The remaining notes are on the crystal's structure and ground state.", "In a crystal of molecules, the gap in r²SCAN+rVV10 was typically 35 to 45% narrower than by G₀W₀ in our tests."], "values": {"filled_shells": {"C 2p": {"electrons_per_atom": 2.9, "centre_eV": -4.55, "lower_mark_eV": -8.4, "upper_mark_eV": -2.0}, "H 1s": {"electrons_per_atom": 0.7, "centre_eV": -4.92, "lower_mark_eV": -9.3, "upper_mark_eV": -1.7}, "O 2p": {"electrons_per_atom": 4.8, "centre_eV": -3.22, "lower_mark_eV": -7.8, "upper_mark_eV": -0.3}, "N 2p": {"electrons_per_atom": 3.8, "centre_eV": -4.05, "lower_mark_eV": -8.5, "upper_mark_eV": -0.1}}, "shares_within_0.3_eV_of_the_valence_band_top_percent": {"N 2p": 46, "O 2p": 21, "H 1s": 15, "C 2p": 12, "the rest": 6}, "shares_within_0.3_eV_of_the_conduction_band_bottom_percent": {"H 1s": 45, "C 2p": 17, "O 2p": 1, "N 2p": 1, "the rest": 36}, "shares_of_the_highest_filled_state_percent": {"N 2p": 42, "O 2p": 26, "C 2p": 15, "H 1s": 11, "the rest": 6}, "shares_of_the_lowest_empty_state_percent": {"H 1s": 45, "C 2p": 16, "O 2p": 2, "N 2p": 1, "the rest": 37}}, "structure": {"cell": {"a": 10.945, "b": 7.54, "c": 7.219, "beta": 100.16}, "sites": [["C", "4e", 0.0568, 0.0404, 0.4697], ["C", "4e", 0.1932, 0.0171, 0.2373], ["C", "4e", 0.2277, 0.597, 0.5798], ["C", "4e", 0.3157, 0.029, 0.374], ["C", "4e", 0.3538, 0.5227, 0.5523], ["C", "4e", 0.4119, 0.0591, 0.2444], ["H", "4e", 0.0151, 0.5565, 0.7068], ["H", "4e", 0.0381, 0.1803, 0.4313], ["H", "4e", 0.1179, 0.7214, 0.3745], ["H", "4e", 0.1342, 0.0369, 0.5885], ["H", "4e", 0.1678, 0.1505, 0.1794], ["H", "4e", 0.2392, 0.7334, 0.6349], ["H", "4e", 0.3175, 0.1328, 0.4798], ["H", "4e", 0.3327, 0.5975, 0.9485], ["H", "4e", 0.3372, 0.0773, 0.9409], ["H", "4e", 0.4123, 0.6248, 0.5056], ["H", "4e", 0.4286, 0.2011, 0.2298], ["H", "4e", 0.5014, 0.4998, 0.8028], ["O", "4e", 0.1361, 0.595, 0.416], ["N", "4e", 0.0904, 0.561, 0.8132]], "relaxed_in": "r²SCAN+rVV10", "starting_structure": "a measured one from the Crystallography Open Database"}, "ground_state": {"method": "r²SCAN+rVV10", "program": "our DFT code", "energy_above_hull_meV_per_atom": 113, "magnetic_order": "none"}, "notes_on_the_results": {"notes": ["The remaining notes are on the crystal's structure and ground state.", "Its volume ends 6% smaller than in the measured structure from which it began. The calculation leaves out thermal and zero-point expansion."]}, "run_times": {"this_property": ["Our DFT code, r²SCAN+rVV10 single point with density of states (80 atoms, 48 k-points, 384-point k-mesh for the density of states): 2.9 min on 16 vCPUs (Intel Xeon)."]}}